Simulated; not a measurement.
{"formula": "SrBeF4", "space_group": "P2_1/c", "property": "Seebeck coefficient against doping and temperature", "of": {"carriers": "holes"}, "method": {"name": "Boltzmann equation at a constant relaxation time, on r²SCAN's bands with spin–orbit coupling", "program": "The DFT code and BoltzTraP2 26.3.1", "known_error": "In our only tests with gaps over 1 eV in r²SCAN, on three oxides and TiCoSb, whose gaps reach 2.2 eV, it fell short of all 14 measured coefficients, typically by a third. Our checks add no k-points between the lines that a note describes, so a value can occasionally be off by several times what they show, above all where many bands cross near an edge, as in a supercell."}, "notes": ["Each mass is that of one parabolic band with as many holes and the same conductivity or Seebeck coefficient.", "The values without an axis are for grains of all orientations side by side. In so low a symmetry the axes are the conductivity's principal ones, which are found anew at each doping and temperature.", "While one sign of carrier conducts, the coefficient depends on how the relaxation time changes with energy, and not on its length. The second set of values has scattering in proportion to the density of states, which in doped crystals missed measurements by more, nearly always falling short, and sometimes had the wrong sign.", "Doping only moves the Fermi level in the static crystal's bands, which is crude at 10²¹ per cm³. Phonon drag and polarons are left out, and whether the crystal can be so doped or so heated isn't calculated.", "The remaining notes are on the crystal's structure and ground state.", "The gap of a halide in r²SCAN is typically 25 to 35% too narrow, by our tests."], "caution": "Some of these results are doubtful; see the notes after them.", "structure": {"cell": {"a": 5.315, "b": 8.209, "c": 8.572, "beta": 127.76}, "sites": [["Sr", "4e", 0.0357, 0.1907, 0.3334], ["Be", "4e", 0.4318, 0.5475, 0.6835], ["F", "4e", 0.2064, 0.0889, 0.6794], ["F", "4e", 0.2395, 0.6811, 0.528], ["F", "4e", 0.3036, 0.5464, 0.8047], ["F", "4e", 0.4105, 0.1221, 0.1009]], "relaxed_in": "r²SCAN", "starting_structure": "a calculated one from the Materials Project"}, "values": {"net_doping_per_cm3": [1e+18, 1e+19, 1e+20, 1e+21], "seebeck_coefficient_microvolt_per_K": {"300 K": [795, 597, 399, 202], "600 K": [861, 662, 464, 267], "900 K": [897, 698, 500, 302]}, "seebeck_coefficient_with_scattering_by_density_of_states_microvolt_per_K": {"300 K": [767, 569, 371, 180], "600 K": [840, 642, 444, 247], "900 K": [880, 682, 483, 286]}, "seebeck_coefficient_by_axis_microvolt_per_K": {"best conducting": {"300 K": [801, 602, 404, 207], "600 K": [857, 658, 460, 261], "900 K": [886, 688, 489, 290]}, "second": {"300 K": [773, 574, 376, 179], "600 K": [863, 665, 467, 272], "900 K": [914, 716, 517, 321]}, "third": {"300 K": [797, 598, 400, 209], "600 K": [916, 717, 519, 326], "900 K": [970, 772, 574, 377]}}, "conductivity_over_relaxation_time_1e18_per_ohm_m_s": {"300 K": [0.0026, 0.026, 0.26, 2.4], "600 K": [0.0017, 0.017, 0.17, 1.6], "900 K": [0.0012, 0.012, 0.12, 1.2]}, "conductivity_over_relaxation_time_by_axis_1e18_per_ohm_m_s": {"best conducting": {"300 K": [0.0061, 0.061, 0.61, 5.7], "600 K": [0.0039, 0.039, 0.39, 3.7], "900 K": [0.0027, 0.027, 0.27, 2.6]}, "second": {"300 K": [0.0015, 0.015, 0.14, 1.3], "600 K": [0.00084, 0.0084, 0.083, 0.78], "900 K": [0.00064, 0.0064, 0.064, 0.62]}, "third": {"300 K": [0.00033, 0.0033, 0.032, 0.29], "600 K": [0.00026, 0.0026, 0.025, 0.25], "900 K": [0.00025, 0.0025, 0.025, 0.25]}}, "fermi_level_below_the_valence_band_top_eV": {"300 K": [-0.19, -0.13, -0.07, 0.0], "600 K": [-0.43, -0.31, -0.19, -0.07], "900 K": [-0.69, -0.51, -0.33, -0.15]}, "conductivity_mass_in_electron_masses": {"300 K": [11, 11, 11, 12], "600 K": [17, 17, 17, 18], "900 K": [23, 23, 23, 24]}, "seebeck_mass_in_electron_masses": {"300 K": [10, 10, 10, 9.8], "600 K": [8.6, 8.6, 8.6, 8.4], "900 K": [7.6, 7.6, 7.6, 7.4]}, "highest_power_factor_over_relaxation_time_1e10_W_per_m_K2_s": {"300 K": 9.9, "600 K": 11, "900 K": 11}, "doping_at_that_power_factor_per_cm3": {"300 K": 1e+21, "600 K": 1e+21, "900 K": 1e+21}, "seebeck_coefficient_at_that_power_factor_microvolt_per_K": {"300 K": 202, "600 K": 267, "900 K": 302}, "gap_of_these_bands_eV": 8.62}, "ground_state": {"method": "r²SCAN", "program": "dft", "energy_above_hull_meV_per_atom": 7, "magnetic_order": "none"}, "notes_on_the_results": {"notes": ["The holes are so heavy that they may hop rather than move in bands, which the calculation assumes.", "The bands have a gap of 8.62 eV, against a gap of 8.62 eV without spin–orbit coupling.", "Within 0.3 eV of their top, the valence bands have maxima at Γ (one valley), at the zone-boundary point k = (0, 0.5, 0) (one valley, 0.02 eV lower), at the zone-boundary point k = (0, 0.5, 0) (one valley, shared by 2 bands, 0.10 eV lower), at a point near k = (0.18, 0, 0.24) (2 valleys, 0.17 eV lower) and further off at other points. Here k is in the reciprocal axes of the conventional cell. Valleys with a barrier of under 15 meV between them count as one. Where two bands cross, the interpolation can make the crossing look like a valley.", "The sums count the calculated bands' states within 1.2 eV of the band edges, with BoltzTraP2's limit on the Fermi function's argument (fd._FD_XMAX) set to 60. For the second set, our script finds the mean squared velocity at each energy in bins of 0.005 meV, on up to eight randomly shifted k-meshes.", "BoltzTraP2 interpolated the bands from 415 k-points that symmetry leaves distinct, and misses further points near the edges by about 1 meV. The crystal's lattice planes lie up to 8.2 Å apart, so each k-point near a band edge was put on a line of 12 across the zone, at right angles to those planes. As a check, the sums were repeated with lines of half as many, and with a Fourier series that is smoother from one line to the next, each time with other random shifts. That changes the given tables of Seebeck coefficients and conductivities by 5% or less, with a coefficient's size taken as at least 86 μV/K and at most 500.", "The highest power factor is sought among the dopings of 10¹⁷ to 10²¹ per cm³ that give the coefficient the carriers' own sign, and leave the Fermi level within 0.5 eV of the gap. At 300, 600 and 900 K it is still rising at one of those limits.", "The remaining notes are on the crystal's structure and ground state.", "The crystal lies 7 meV per atom above another structure of this formula, one built by analogy with a form of SrBeH₄, in space group P2_1/c too but with its atoms arranged differently."]}, "run_times": {"this_property": ["r²SCAN+SOC single point with band energies, 3 runs (24 atoms, 36 k-points): from 18 s (bands at 46 k-points) to 55 s (bands at 74 k-points) on 16 vCPUs, summing to 1.7 min.", "r²SCAN+SOC single point with band energies, 2 runs (24 atoms, 36 k-points): 70 s (bands at 144 k-points) and 77 s (bands at 143 k-points) on 16 vCPUs (Intel Xeon).", "BoltzTraP2, band interpolation and Boltzmann transport, 3 runs (24 atoms, 26 bands): from 29 s (415 irreducible k-points) to 35 s (291 irreducible k-points) on 4 vCPUs (AMD EPYC), summing to 94 s.", "BoltzTraP2, band interpolation and search for valleys (24 atoms, 26 bands, 134 irreducible k-points): 3 s on 4 vCPUs (AMD EPYC).", "Together these used 73 vCPU-minutes."]}}